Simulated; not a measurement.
{"step": "N–H + H on an anion → bare N + H₂, in a cell of charge +1", "site": "a dangling bond on N, backed by two Ga and one Al", "place": "0.8 Å into the Al₀.₂₅Ga₀.₇₅N from interface 2, the N face, (000-1), of Al₀.₂₅Ga₀.₇₅N under SiO₂", "stack": "SiO₂ on the polar faces of Al₀.₂₅Ga₀.₇₅N", "series": ["the step X–H + H on an anion → bare X + H₂, in a cell of charge +1 (X is the site's own atom), at the dangling bonds in a stack of SiO₂ on the polar faces of Al₀.₂₅Ga₀.₇₅N"], "model": "The clean cell has 266 atoms and is 11.5 × 11.5 Å in the plane. It repeats 12 Å of Al₀.₂₅Ga₀.₇₅N and 13 Å of amorphous SiO₂, with no vacuum. In the plane the Al₀.₂₅Ga₀.₇₅N has r²SCAN's lattice constant of GaN (a = 3.184 Å). About a quarter of each plane's cations are Al, at random, but its band edges are an ordered alloy's. The film is one small, fully bonded network of about 2.3 g/cm³, which stands in for the glass. Interface 1 has nine Ga–O and three Al–O bonds to the film. Interface 2 has seven N–Si and four N–Ga bonds to the film, with four Ga atoms in the film beside it. Both faces' bonding was chosen by counting electrons, to fill every bond and to offset the crystal's polarisation. The cell has one threefold Al atom and three threefold O atoms. The cell began with the bonds of a model of SiO₂ on the polar faces of GaN. That is one of 48 networks that were annealed by switching bonds under a model of springs, with six H atoms on chosen sorts of site. The learned potential PET-MAD relaxed the lowest, and r²SCAN chose among eight for a low energy, a clean gap, a small field in the channel and a usual density. The cell was aged until 47 anneals and pushes with PET-MAD proposed nothing that r²SCAN put 0.01 eV lower. r²SCAN then relaxed its atoms and its period. A real interface has many local structures, and this is only one.", "method": "Plane-wave PAW DFT in our DFT code, with waves that fade out about a cutoff of 510 eV and end at 561, the one k-point (¼, ¼, ¼) and 0.01 eV of Gaussian smearing. A model of springs sketched routes for this step, with its possible partners and the sides from which they meet. A learned potential followed those, and proposed 3 routes. The meta-GGA r²SCAN took a single point at each one's top, and relaxed the ends of each, with all atoms free in a fixed lattice. It ran a climbing-image nudged elastic band of five inner images on 2 of them, and the one with about the lowest top is given, with a preference for the named bonds and for low ends. The screened hybrid HSE06 then relaxed that route's ends and band again. The values in the double range-separated hybrid HISS are single points on HSE06's structures. A charge's periodic images are removed by this study's own solution of Komsa and Pasquarello's model for layered dielectrics. A band edge is the bulk's in the same functional, lined up by the potential in its layer. Every functional's start, top and end were solved with a search for lower electronic states. This is one step at one site of one model, and another mechanism can be lower. The energies have no vibrations, tunnelling or temperature.", "known_errors": "Against 10 measured activation energies of H₂'s reaction with dangling bonds and of the H's loss, with zero-point terms, HSE06 was 0.35 eV off on average (16% of their size). That missed our marks, but beat predicting no change between like cases. The others' mean misses were: HISS 0.36 eV (17%), r²SCAN 0.39 eV (18%). At the Si and Ge of a channel, its barriers counted from H₂ in the gas were on average 0.33 eV too low (21%), and its energies to free an H atom 0.48 eV too high (18%). Some of the measured barriers count from H₂ dissolved in the oxide, which could move that first error by 0.1 eV (6%) either way. Those are all in Si, SiGe, SiC or SiO₂, and no other material's, passivant's or step's energy was checked. This stack's HSE06 barrier for holes from Al₀.₂₅Ga₀.₇₅N into amorphous SiO₂, at its (0001) face, is 2.27 eV (70%) under one laboratory's measurement. In 162 cases drawn at random, a wider search from another seed found a top over 0.1 eV lower in r²SCAN for 11, by up to 1.05 eV (65% of its barrier). In 124 cases, VASP's r²SCAN barrier on the same structures differed by 0.01 eV on average (0.9%). A site alone was relaxed once from the clean stack's structure, with no search for lower forms. ", "notes": ["In HSE06 the path from the end has to climb at least 1.09 eV out of a well past the top, which is more than its barrier. So no rate is given that way.", "In HSE06 and r²SCAN the top still has the end's bonds unstretched. They change between other images, where a top of their own wasn't climbed, and could be higher.", "In HSE06 the path passes a well of at least 1.09 eV, so it is more than one step, and only one of its tops was climbed.", "In HSE06, HISS and r²SCAN the top has a hole in the stack's own bands, or on atoms further from the site. Its energy then may depend on this thin cell, so no barrier or reaction energy uses it.", "In HSE06, HISS and r²SCAN the end has a hole in the stack's own bands, or on atoms further from the site. Its energy then may depend on this thin cell, so no barrier or reaction energy uses it."], "conventions": "The reaction energy is the end's less the start's. Each is this route's own local minimum, with the reactants or the products side by side, and their lowest form can lie well under it. Atoms keep their numbers in the clean stack, but for added ones and the site's own H, which follow those, and z runs across the layers. Each near atom is given in one periodic image, so a bond may cross the cell's edge. An IAO charge is an atom's charge in our DFT code's intrinsic atomic orbitals. This thin cell's gap is wider than the bulk's, so it can hold a carrier on atoms that it would leave in a thick layer.", "bonds_in_HSE06": {"broken": ["N2–H267", "O162–H268"], "formed": ["H267–H268"]}, "eV over the neutral dangling bond alone, H₂ in the gas and a hole at the valence edge of Al₀.₂₅Ga₀.₇₅N": {"start": {"HSE06": -5.32, "HISS": -5.72, "r²SCAN": -4.55}}, "paths": {"HSE06": {"note": "These energies are of the electronic state that the band followed. With the atoms unmoved, the search for lower states lowered the top by 0.58 eV and the end by 0.59 eV. Only the start, top and end were searched.", "distance_along_it_angstrom": [0.0, 2.36, 4.29, 6.2, 8.07, 11.23, 13.55], "uncorrected_energy_eV": [0.0, 1.44, 1.58, 0.49, 6.79, 6.26, 6.14], "lengths_angstrom": {"N2–H267": [1.02, 3.25, 2.51, 1.08, 2.83, 5.05, 5.6], "O162–H268": [0.97, 0.97, 0.99, 0.97, 1.86, 2.66, 4.46], "H267–H268": [2.93, 3.08, 2.26, 2.71, 0.76, 0.74, 0.74]}}, "r²SCAN": {"note": "These energies are of the electronic state that the band followed. With the atoms unmoved, the search for lower states lowered the top by 0.39 eV and the end by 0.43 eV. Only the start, top and end were searched.", "distance_along_it_angstrom": [0.0, 1.58, 3.03, 4.78, 6.81, 8.53, 9.63], "uncorrected_energy_eV": [0.0, 1.49, 5.76, 5.4, 5.24, 5.17, 5.16], "lengths_angstrom": {"N2–H267": [1.02, 1.94, 2.85, 4.06, 5.31, 6.05, 5.6], "O162–H268": [0.97, 0.97, 1.83, 2.23, 3.03, 4.2, 4.43], "H267–H268": [2.89, 2.23, 0.76, 0.74, 0.74, 0.74, 0.74]}}}, "hydrogen's_vibrations_in_r²SCAN": {"moving_atoms_with_all_others_held": ["H267", "H268"], "harmonic_modes_per_cm": {"start": [431, 927, 986, 1009, 3286, 3555], "top": ["325i", 292, 449, 556, 760, 3812], "end": [99, 149, 173, 234, 276, 4410]}, "zero_point_energy_to_add_eV": {"barrier": {"H": -0.268, "D": -0.19}, "reverse_barrier": {"H": 0.033, "D": 0.023}, "reaction_energy": {"H": -0.301, "D": -0.213}}}, "electrons_in_HSE06": {"gap of Al₀.₂₅Ga₀.₇₅N, eV": 3.72, "start": {"iao_charges": {"H267": 0.32, "H268": 0.45, "N2": -0.88, "O162": -0.75}}, "top": {"iao_charges": {"H267": 0.0, "H268": 0.02, "N2": -0.62, "O162": -0.84}, "hirshfeld_spins": {"N2": -0.73}}, "end": {"iao_charges": {"H267": 0.0, "H268": 0.0, "N2": -0.62, "O162": -0.87}, "hirshfeld_spins": {"N2": 0.73}}}, "ends_in_HSE06": {"start": [{"atom": "H267", "bonds_angstrom": {"N2": 1.022}}, {"atom": "H268", "bonds_angstrom": {"O162": 0.97}}, {"atom": "N2", "bonds_angstrom": {"H267": 1.022, "Al16": 1.902, "Ga18": 1.932, "Ga28": 1.946}, "bond_angles_degrees": [105.2, 107.6, 108.6, 111.3, 111.6, 112.3]}, {"atom": "O162", "bonds_angstrom": {"H268": 0.97, "Si209": 1.675, "Ga161": 2.055}, "bond_angles_degrees": [115.0, 116.8, 125.8]}], "end": [{"atom": "H267", "bonds_angstrom": {"H268": 0.745}}, {"atom": "H268", "bonds_angstrom": {"H267": 0.745}}, {"atom": "N2", "bonds_angstrom": {"Al16": 1.872, "Ga28": 1.909, "Ga18": 1.916}, "bond_angles_degrees": [116.6, 118.6, 118.7]}, {"atom": "O162", "bonds_angstrom": {"Si209": 1.576, "Ga161": 1.81}, "bond_angles_degrees": [129.1]}]}, "near_atoms_in_HSE06_angstrom": {"start": {"H268": [0.26, 1.03, -0.61], "H267": [-0.65, -0.47, 1.73], "O162": [0.24, 1.55, 0.2], "O167": [-0.99, -2.27, 0.48], "Si209": [1.75, 1.94, 0.83], "O244": [1.75, -1.25, -1.5], "O163": [-2.49, 1.06, 0.22], "Ga161": [-1.52, 2.5, 0.66], "O170": [2.81, 1.02, 0.15], "N2": [-0.65, -0.4, 2.75], "O248": [0.8, 0.29, -3.15], "Si205": [0.17, -3.22, 1.01], "Ga18": [1.11, 0.17, 3.33], "N5": [1.59, 1.92, 2.57], "O252": [-0.44, -1.99, -3.06], "Ga28": [-2.01, 0.9, 3.25], "Ga165": [-2.74, -2.59, 0.85], "N3": [-1.53, 2.66, 2.58], "Al16": [-1.09, -2.14, 3.37], "O246": [2.16, 3.45, 0.49], "N1": [0.21, -3.37, 2.77], "O164": [-0.92, 4.12, 0.17], "O258": [-0.7, 2.39, -4.06], "N33": [1.13, 0.22, 5.25], "N43": [-1.99, 0.91, 5.18], "N31": [-1.05, -2.14, 5.22], "Ga47": [-0.65, -0.35, 5.85], "O220": [-3.37, -0.13, -5.46]}, "top, those over 0.1 Å from the start": {"H268": [0.0, 0.0, 0.0], "H267": [-0.3, -0.67, 0.19], "O162": [0.22, 1.83, 0.21], "O167": [-1.05, -2.32, 0.63], "Si209": [1.67, 2.0, 0.8], "O244": [1.82, -1.27, -1.58], "O163": [-2.56, 1.14, 0.29], "Ga161": [-1.42, 2.49, 0.63], "N2": [-0.66, -0.38, 2.98], "O248": [0.81, 0.25, -3.25], "O164": [-1.11, 4.25, 0.26]}, "end, those over 0.1 Å from the start": {"H268": [-2.49, 0.12, -2.92], "H267": [-2.57, 0.27, -2.19], "O162": [0.21, 1.56, 0.33], "O167": [-0.99, -2.22, 0.64], "O163": [-2.56, 1.14, 0.3], "Ga161": [-1.35, 2.42, 0.65], "N2": [-0.66, -0.38, 3.03], "O248": [0.85, 0.26, -3.23], "O164": [-1.01, 4.17, 0.25]}}, "other_routes_in_r²SCAN": ["Its top lies 3.30 eV under the given one's, and in it O162–H267 also forms and H267–H268 doesn't change as named."], "run_times": ["r²SCAN relaxation in our DFT code (266 atoms): 43 s on 16 vCPUs (AMD EPYC).", "r²SCAN single point with a search for lower states in our DFT code, 6 runs (265 to 267 atoms): 146 to 1,066 s each on 16 vCPUs (AMD EPYC, Intel Xeon).", "sketches of the reaction's routes from a model of springs: 5 s on 2 vCPUs (AMD EPYC).", "searches for saddles and their ends with a learned potential, and not DFT (267 atoms): 48 s on one shared H100.", "r²SCAN single point in our DFT code, 3 runs (267 atoms): 65 to 137 s each on 16 vCPUs (AMD EPYC, Intel Xeon 6975P-C, Intel Xeon Platinum 8488C).", "r²SCAN relaxation of a reaction's end in our DFT code, 6 runs (265 to 267 atoms): 172 to 520 s each on 16 vCPUs (AMD EPYC, Intel Xeon, Intel Xeon 6975P-C, Intel Xeon Platinum 8488C).", "r²SCAN relaxation of a reaction's end in our DFT code, 2 runs (267 atoms): 11 to 15 s each on one H100.", "r²SCAN elastic band in our DFT code, 2 runs (267 atoms): 2,285 to 2,810 s each on 16 vCPUs (Intel Xeon).", "HSE06 relaxation in our DFT code (266 atoms): 25 s on one H100.", "HSE06 single point with a search for lower states in our DFT code, 2 runs (265 to 266 atoms): 35 to 36 s each on one H200.", "HSE06 relaxation of a reaction's end in our DFT code, 2 runs (267 atoms): 522 to 1,057 s each on 16 vCPUs (Intel Xeon).", "HSE06 elastic band in our DFT code (267 atoms): 6,116 s on 32 vCPUs (AMD EPYC).", "HSE06 single point with a search for lower states in our DFT code, 4 runs (267 atoms): 37 to 118 s each on one H100.", "HSE06 relaxation of a reaction's end in our DFT code (265 atoms): 31 s on one H200.", "HISS single point with a search for lower states in our DFT code, 5 runs (266 to 267 atoms): 53 to 139 s each on one H100.", "HISS single point with a search for lower states in our DFT code (265 atoms): 52 s on one H200.", "r²SCAN displacements of hydrogen in our DFT code, 3 runs (267 atoms): 455 to 696 s each on 16 vCPUs (Intel Xeon)."]}